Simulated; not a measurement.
{"formula": "In(IO3)3", "space_group": "R-3", "property": "effective masses", "method": {"name": "r²SCAN+rVV10 without spin–orbit coupling or phonons, as the bare bands' conductivity masses, averaged over each edge's carriers at 300 K", "program": "The DFT code and BoltzTraP2 26.3.1", "known_error": "We have no test on bands as narrow as its holes', whose masses depend strongly on the functional, and whose real carriers often hop as small polarons, while in our tests the electrons' masses of 12 semiconductors were 8% off HSE06's."}, "notes": ["A carrier's mass is the harmonic mean over directions.", "The distance to the next band is the least at one k-point, among the states within 0.1 eV of the edge.", "Spin–orbit coupling on its heavy atoms can change the masses markedly.", "Coordinates of k are in the reciprocal axes of the conventional cell.", "The remaining notes are on the crystal's structure and ground state.", "The gap in r²SCAN+rVV10 is typically 20 to 30% too narrow, by our tests."], "structure": {"cell": {"a": 9.715, "c": 14.076}, "sites": [["In", "6c", 0, 0, 0.1766], ["I", "18f", 0.0049, 0.2971, 0.5822], ["O", "18f", 0.0311, 0.1862, 0.2728], ["O", "18f", 0.0301, 0.7547, 0.5432], ["O", "18f", 0.0454, 0.201, 0.9086]], "relaxed_in": "r²SCAN+rVV10", "starting_structure": "a measured one from the Crystallography Open Database"}, "values": {"electron_mass_mₑ": 1.0, "electron_masses_by_direction_mₑ": {"in the ab plane": 1.0, "along c": 1.0}, "electron_density_of_states_mass_mₑ": 1.0, "effective_density_of_conduction_states_at_300_K_per_cm3": 2.5e+19, "conduction_bottom_at": "zone-boundary point k = (0, 0, 1.5)", "distance_to_the_next_conduction_band_eV": 0.67, "hole_mass_mₑ": 5.5, "hole_masses_by_direction_mₑ": {"in the ab plane": 6.4, "along c": 4.3}, "hole_density_of_states_mass_mₑ": 12, "effective_density_of_valence_states_at_300_K_per_cm3": 1e+21, "valence_top_at": "near k = (0.07, 0.3, 0.94)", "distance_to_the_next_valence_band_eV": 0.0}, "ground_state": {"method": "r²SCAN+rVV10", "program": "dft", "energy_above_hull_meV_per_atom": 0, "magnetic_order": "none"}, "run_times": {"this_property": ["r²SCAN+rVV10 single point with band energies, 5 runs (26 atoms, 32 k-points): from 9 s (bands at 30 k-points) to 43 s (bands at 320 k-points) on 16 vCPUs (AMD EPYC), summing to 2.2 min.", "r²SCAN+rVV10 single point with band energies (26 atoms, 32 k-points, bands at 1 k-point): 12 s on 4 vCPUs (AMD EPYC).", "BoltzTraP2, band interpolation and Boltzmann transport (26 atoms, 9 bands, 375 irreducible k-points): 5 s on 4 vCPUs (AMD EPYC).", "Together these used 37 vCPU-minutes."]}}